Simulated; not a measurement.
{"formula": "C15H10CdO6", "space_group": "P2/c", "property": "point defect", "of": {"defect": "F on O's site", "site": ["O", "2e", 0, 0.5066, 0.25]}, "method": {"name": "HSE06 supercell at one k-point, with the atoms held where r²SCAN+rVV10 left them after a search in PBEsol, and corrected for its size", "program": "VASP 6.6.1, with our DFT code for the band gap and the permittivities, and pydefect 0.10.1 for the correction"}, "notes": ["Only the nearest neighbours are listed, so longer bonds may be left out.", "The remaining notes are on the crystal's structure and ground state.", "The gap in r²SCAN+rVV10 is typically 20 to 30% too narrow, by our tests."], "caution": "Some of these results are doubtful; see the notes after them.", "structure": {"cell": {"a": 14.846, "b": 6.316, "c": 6.712, "beta": 102.76}, "sites": [["Cd", "2e", 0, 0.1551, 0.25], ["H", "4g", 0.0382, 0.3981, 0.8491], ["H", "4g", 0.1816, 0.4571, 0.1354], ["H", "4g", 0.3149, 0.1041, 0.4844], ["H", "4g", 0.3344, 0.3708, 0.7495], ["H", "4g", 0.4662, 0.0673, 0.0954], ["C", "2f", 0.5, 0.475, 0.25], ["C", "4g", 0.1487, 0.0574, 0.9842], ["C", "4g", 0.239, 0.1649, 0.0539], ["C", "4g", 0.2442, 0.3725, 0.1276], ["C", "4g", 0.3196, 0.0559, 0.0435], ["C", "4g", 0.3294, 0.4683, 0.1925], ["C", "4g", 0.4047, 0.1526, 0.1081], ["C", "4g", 0.4108, 0.3589, 0.1856], ["O", "2e", 0, 0.5066, 0.25], ["O", "2f", 0.5, 0.6692, 0.25], ["O", "4g", 0.0735, 0.1624, 0.9694], ["O", "4g", 0.147, 0.1349, 0.435]], "relaxed_in": "r²SCAN+rVV10", "starting_structure": "a measured one from the Crystallography Open Database"}, "values": {"host_band_gap_eV": 3.31, "stable_charges": [1, 0], "further_charges_may_be_stable": true, "transition_levels": [{"charges": "+1/0", "above_valence_band_eV": null, "below_conduction_band_eV": null}]}, "ground_state": {"method": "r²SCAN+rVV10", "program": "our DFT code", "energy_above_hull_meV_per_atom": 177, "magnetic_order": "none"}, "notes_on_the_results": {"notes": ["Charges from +1 to −1 were calculated, in a supercell of 128 atoms whose images lie 9.2 Å apart. There, at one mean-value k-point, away from Γ, VASP relaxed eleven defect structures with PBEsol, and then, with r²SCAN+rVV10, the best at each charge that the defect held. A relaxation stops, often at its first step in the second functional, once it is predicted to gain under 4 meV more in the first or 8 meV in the second, and that gain is counted. One that runs out of steps may have up to 50 meV left. The size correction (after Kumagai and Oba) uses a static permittivity of 4.4 to 6.8 by axis. Of three sites it is on the one that is lowest at a charge of +1, by 0.64 and 0.77 eV in PBEsol. Its other charges were started only there, and on another site its levels may differ. Of the four sites that O has, only three were calculated.", "VASP then ran HSE06 on two of the defect's structures and on the perfect cell, with the atoms held. Those are the states that were stable in r²SCAN or might become so, and the hybrid hasn't tested any other charge. The valence-band top is the perfect cell's highest level, moved by r²SCAN's step from its k-point to the true top, and the gap of 3.3 eV is HSE06's by our DFT code.", "As the Fermi level rises through the gap, the defect's charge goes from +1 to 0. (+1/0) isn't settled: at a charge of 0, the search for a trapped electron found only one that has at most a quarter of its orbital on any one atom, and whose depth this method can't give. Such a carrier can still be a small polaron that one atom shares with its neighbours. By r²SCAN or r²SCAN+rVV10, with the self-interaction taken out, most that we examined had over two thirds of their orbital on seven atoms. It isn't known whether the defect can turn negative.", "Counting from the valence-band top, the study from r²SCAN+rVV10's energies, in the same gap, has (+1/0) not settled.", "At a charge of +1, it has 2 H at 1.40 to 1.43 Å, where O had 2 H at 0.98 Å.", "In HSE06 some of the charge is in a band at a charge of 0, so that state is left out.", "At a charge of −1 the extra electrons spread widely from each of the search's usual starting structures that settled in PBEsol, whose conduction band lies too low. So three distorted starting structures were relaxed again at a k-point where that band lies 0.09 eV higher. None gave a settled structure with those electrons localised in the gap. A DX centre isn't ruled out.", "These further numbers aren't settled. A state at a charge of 0 isn't counted, since some of the charge is in a band. If it is counted, then by HSE06's own states, at +1 and 0, (+1/0) lies 0.12 eV below the conduction-band bottom. The energy of an electron in a wide orbital depends on the cell. At its one k-point, the perfect crystal's lowest empty level lies 0.09 eV above the conduction-band bottom, and the electron gains up to 0.11 eV by exchange with itself.", "HSE06 often makes so wide a gap too narrow, by a few tenths of an eV or, in the widest, by over 2 eV, so levels may lie further from one edge or both than is given, and one just inside the true gap may be missed.", "The remaining notes are on the crystal's structure and ground state.", "Its volume ends 7% smaller and its cell's c ends 6% shorter than in the measured structure from which it began. The calculation leaves out thermal and zero-point expansion."], "on_the_method": {"known_error": "Twenty donors' levels were 0.13 eV from measured ones on average, but the eight deeper than 0.1 eV were 0.3 off and the worst 1.2."}}, "run_times": {"this_property": ["Our DFT code, r²SCAN single point, 2 runs (64 atoms): 11 s (18 k-points) and 22 s (72 k-points) on 16 vCPUs (AMD EPYC).", "Our DFT code, r²SCAN single point with band energies, 3 runs (64 atoms): from 14 s (18 k-points, bands at 22 k-points) to 28 s (18 k-points, bands at 56 k-points) on 16 vCPUs, summing to 63 s.", "Our DFT code, HSE06 single point with band energies (64 atoms, 18 k-points, bands at 2 k-points): 3.5 min on 32 vCPUs (Intel Xeon).", "Our DFT code, r²SCAN DFPT Γ-point phonons, permittivity and Born charges with their ground state (64 atoms, 32 k-points, further k-points of its own for the field's response): 5.3 min on 16 vCPUs (Intel Xeon).", "pydefect, finite-size charge corrections, 18 runs: 2 to 11 s each on 4 vCPUs (AMD EPYC), summing to 86 s.", "Its runs, timed or not, include those on the perfect crystal, and the semilocal search for the defect's structures."]}}